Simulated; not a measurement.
{"formula": "Sr2AlTaO6", "space_group": "P4/mmm", "property": "band gap", "method": {"name": "HSE06, without phonons or spin–orbit coupling, but for the values that name the coupling", "program": "dft", "known_error": "In our tests on 25 oxides of early transition metals to which it gave 2 to 4 eV, HSE06 missed the measured gap, mostly an edge of absorption, by 0.4 eV on average, and was usually too wide."}, "notes": ["The change that spin–orbit coupling makes to the gap is from HSE06 made self-consistent with it."], "values": {"band_gap_eV": 2.45, "gap_type": "indirect", "valence_top_at": "M", "conduction_bottom_at": "Γ", "least_direct_gap_eV": 3.06, "least_direct_gap_at": "Γ", "band_gap_with_spin_orbit_eV": 2.44, "least_direct_gap_with_spin_orbit_eV": 3.03}, "structure": {"cell": {"a": 3.927, "c": 7.808}, "sites": [["Sr", "2g", 0, 0, 0.2163], ["Al", "1c", 0.5, 0.5, 0], ["Ta", "1d", 0.5, 0.5, 0.5], ["O", "2e", 0, 0.5, 0.5], ["O", "2f", 0, 0.5, 0], ["O", "2h", 0.5, 0.5, 0.2493]], "relaxed_in": "r²SCAN", "starting_structure": "a calculated one from the Alexandria database"}, "ground_state": {"method": "r²SCAN", "program": "dft", "energy_above_hull_meV_per_atom": 59, "band_gap_eV": 1.49, "band_gap_with_spin_orbit_eV": 1.48, "magnetic_order": "none"}, "notes_on_the_results": {"notes": ["The remaining notes are on the crystal's structure and ground state.", "The crystal lies 59 meV per atom above another structure of this formula, one from the Materials Project in space group Fm-3m."]}, "run_times": {"this_property": ["HSE06 single point with band energies, 2 runs (10 atoms): 10 s (75 k-points, bands at 1 k-point) and 12 s (128 k-points, bands at 2 k-points) on 16 vCPUs (AMD EPYC).", "HSE06+SOC single point with band energies (10 atoms, 75 k-points, bands at 1 k-point): 40 s on 16 vCPUs (AMD EPYC).", "Together these used 17 vCPU-minutes."]}}